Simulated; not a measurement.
{"formula": "Ag5SeF2", "space_group": "Cm", "property": "plasma frequency and Fermi velocity", "method": {"name": "r²SCAN", "program": "The DFT code and BoltzTraP2 26.3.1", "known_error": "In our tests on 28 metals, its plasma frequencies missed the measured ones by 13% in the median and were mostly too high, most of all in the magnets Fe and FeSn, at 1.7 and 2.6 times the measured."}, "notes": ["BoltzTraP2 interpolated the bands from 846 irreducible k-points. The sums over the Fermi surface are at 300 K, without spin–orbit coupling. The plasma frequency is Drude's, unscreened. All electrons are taken to have one mean free path λ, which isn't calculated. Correlations that make electrons heavier are left out."], "values": {"plasma_frequency_eV": 2.75, "rms_fermi_velocity_1e5_m_per_s": 4.97, "resistivity_times_mean_free_path_1e-16_ohm_m2": 34.0, "lowest_plasma_frequency_eV": 1.97, "highest_plasma_frequency_eV": 3.41, "resistivity_times_mean_free_path_along_best_axis_1e-16_ohm_m2": 22.1, "resistivity_times_mean_free_path_along_worst_axis_1e-16_ohm_m2": 66.5}, "structure": {"cell": {"a": 6.294, "b": 8.029, "c": 5.631, "beta": 107.8}, "sites": [["Ag", "2a", 0, 0, 0], ["Ag", "2a", 0.1612, 0, 0.5173], ["Ag", "2a", 0.5663, 0, 0.9755], ["Ag", "4b", 0.342, 0.2614, 0.3013], ["Se", "2a", 0.6203, 0, 0.4962], ["F", "4b", 0.2429, 0.1757, 0.8642]], "relaxed_in": "r²SCAN", "starting_structure": "a calculated one from the Alexandria database"}, "ground_state": {"method": "r²SCAN", "program": "dft", "energy_above_hull_meV_per_atom": 76, "magnetic_order": "none"}, "notes_on_the_results": {"notes": ["The plasma frequency is 3.41 eV at 11° from [10−1], 2.67 at 18° from [101] and 1.97 along b, with a root mean square of 2.75. On their own k-mesh, these sums have 0.20 states per eV and atom at the Fermi level.", "The resistivity times λ is 22.1 × 10⁻¹⁶ Ω m² at 20° from a, 35.7 at 20° from the normal to the ab plane and 66.5 along b, with a harmonic mean of 34.0.", "The remaining notes are on the crystal's structure and ground state.", "The crystal's relaxation began in space group P1 with 8 atoms in the primitive cell, and ended within 0.03 Å of the higher symmetry of space group Cm."]}, "run_times": {"this_property": ["r²SCAN single point with band energies, 3 runs (8 atoms, 392 k-points): from 17 s (bands at 320 k-points) to 34 s (bands at 325 k-points) on 16 vCPUs (AMD EPYC), summing to 75 s.", "BoltzTraP2, band interpolation and Boltzmann transport, 2 runs (8 atoms, 1 band): 3 s (325 irreducible k-points) and 4 s (846 irreducible k-points) on 4 vCPUs (AMD EPYC).", "Together these used 20 vCPU-minutes."]}}